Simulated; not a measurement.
{"title": "A matched pair for the selective deposition of Ru: Ru(tmm)(CO)₃, with PhCOOH as the inhibitor, on Ru(0001) and on SiO₂", "precursor": "Ru(tmm)(CO)₃ [tricarbonyl(trimethylenemethane)ruthenium]", "inhibitor": "PhCOOH [benzoic acid]", "series": ["Selective deposition: Ru(tmm)(CO)₃ [tricarbonyl(trimethylenemethane)ruthenium], after each inhibitor, on two surfaces. The first is bare Ru(0001), and the second is amorphous SiO₂ with 4.1 OH per nm²"], "method": "Plane-wave PAW DFT, on periodic slabs. Learned potentials quenched any glass and proposed the poses and paths, and r²SCAN+rVV10 refined the lowest, so it gives the structures, bond lengths and charges. The other functionals' energies are single points on those structures, with hybrids only where the slab has a gap. A lower pose or path may exist, and only a few sorts of first reaction were searched. On a layer those were up to three sorts at what is left of the surface, and one attack on the inhibitor.", "known_errors": "Such calculations failed our test of whether they predict a measured selectivity. A kinetic rule, which we fixed beforehand, turned their energies into a call of growth on one surface, on the other, or with no selectivity. It was right for 22 of 50 published cases (44%), where always saying “no selectivity” is right for 25. Of the 25 selective cases it got 6 and had 3 backwards, and it called 9 of the other 25 selective. Where all the functionals agreed it was right for 19 of 38. On 24 further cases it got 11, as does that same guess. This tests the slabs, the energies and that rule together, and says nothing of any one energy's accuracy. The simpler comparisons of rates that are given here weren't tested themselves, and neither they nor the methods' agreement should be read as a forecast of whether or where a film grows. Each surface is one small, ideal patch, which is taken to stay as it is. A rate is that of the most reactive site that was found, however scarce, so a face with few such sites can seem as reactive as one with many. Steps, grain boundaries, dirt, later reactions, the precursor's decomposition in the gas and the growth of nuclei are left out, so a ratio of first steps' rates isn't a film's selectivity. This method's transition states missed our check against measurements: r²SCAN+rVV10 put 18 of 19, mostly of small molecules on silicon and metals, lower against the gas than experiments do, and was off by 0.38 eV on average (76% of their mean size, or 3.7 decades in a rate at 250 °C), and rev-vdW-DF2 by 0.30 eV (59%). A second check judged r²SCAN+rVV10's mean errors by pass marks that we fixed beforehand. Its measurements are mostly of small molecules, and its desorptions mostly of weakly bound ones, near 200 K. The 55 free-energy barriers to desorption from metals were 22% off, mostly too high, which passes, but is no better than guessing one value for all (rev-vdW-DF2 was 30% off, mostly too low, and misses). Without Au and Ag r²SCAN+rVV10's error is 32%, which would miss. The 31 on bare oxides and graphite were 18% off, which passes (rev-vdW-DF2 was 29% off, and misses). The 20 prefactors of desorption were 1.5 decades off, mostly too high, which only just passes, but is no better than guessing one value for all. The 16 free-energy barriers to a first reaction on metals were 26% off, mostly too low, which misses (rev-vdW-DF2 was 26% off, mostly too low, and misses). The 14 free-energy barriers to a layer's decomposition on metals were 51% off, mostly too high, which misses, and is no better than guessing one value for all (rev-vdW-DF2 was 50% off, and misses). The worst was four times too high, in a perfect layer that left its fragments no free site, and 3 more layers gave no value. The 10 chances that a precursor reacts at a collision were 4.2 decades off, too high in 8, which misses, and is no better than guessing one value for all (rev-vdW-DF2 was 4.0 decades off, too high in 8, and misses). About half of those references are our estimates from the dose that saturates a face, whereas the calculation is for its best site. The 12 chances that H₂ or CH₄ reacts at a collision with a metal were 1.6 decades off, too high in 12, which passes (rev-vdW-DF2 was 1.0 decades off, too high in 10, and passes). The 43 full layers' densities were 27% off, which misses. On metals the outcome was right for 42 of 43 molecules that react on heating, and 18 of 27 that leave whole, which misses. Another 5 of its slowest cases hadn't ended. No rate was checked for a precursor of Mo, Ru or Hf, on a native oxide, or for any precursor on a layer. The SiO₂ slab isn't in its lowest form. The values here count from the slab as it was prepared, unless they say otherwise.", "definitions": "Energies are electronic ones, in eV, with no zero-point term. A binding energy, a top and a reaction energy count from the surface and the molecule apart, and are negative where they lie lower. A reaction's top is its highest saddle, or what stands in for one, and its products may lie higher still. Its barrier is that top above the whole molecule's bound state, as it's given. No barrier was searched between that state and the gas or a path's start, so the desorption barrier is taken as the binding's size. A reaction's values are those of the site where its path was followed, and its product may lie lower at another. A table of the fastest reaction's rates takes each method's own fastest at each temperature. But on a layer each reaction's way in from the gas was followed too, and gives the top where it's the harder step. A layer's loss counts from the intact layer, with any co-reactant apart. It's that of one of the better-held molecules, so a weaker one may go sooner, and the last ones later. A method that has no value for it is given r²SCAN+rVV10's in the fates. Those and the uptakes are a freshly dosed layer's, before any co-reactant. A star marks what is bound to the surface, and ·H a molecule or ligand that has taken up a hydrogen.", "rates": {"about": "Rates are by transition-state theory, from each named method's energies on r²SCAN+rVV10's structures, with a value for each temperature. The spread is the range of the methods' logarithms. rev-vdW-DF2 and optB88-vdW are close kin, so their agreement shows little. Gases are ideal, with their translation, rigid rotation, symmetry number and spin. Calculated vibrations are r²SCAN+rVV10's harmonic ones, of the whole molecule and of the surface's light atoms that it engages. A small imaginary one counts as real, and any under 50 cm⁻¹ is raised to that. Estimated vibrations come from a rule of ours, which turns a gas's rigid motions into soft vibrations and is fitted to calculated ones, so their prefactors are only typical ones. On 919 calculated states, most of them outside that fit, it misses the free energy's thermal part by 12% on average (about 13-fold in a rate at 280 °C), and by far more with bulky ligands, so it's shifted to match a like calculated state where there is one. For a bulky precursor that is bonded or reacting on an insulator's layer, that shift instead comes from fits of ours to how tightly its structure is held, made on about 4,000 calculated states. With each face left out in turn, they miss those states' thermal part by 5% on average (about threefold in a rate at 250 °C). They're less sure in the most crowded states, and at a top that is no saddle. On a conductor's layer the same fits are used, and are less sure, since they were made on insulators. They're corrected there by half of their mean miss on the clean face, for that precursor or else for others. Every site is taken to cover 0.2 nm², to match the calculated one, to ignore its neighbours and to trap each molecule that strikes it while it's empty. Desorption follows from that by detailed balance. “At once” marks a constant over kT/h, about 10¹³ s⁻¹, where this theory fails and no spread is given. A reaction's rate is how fast an unreacted site is converted for good, if that were its only reaction. A product can fall back until its by-product leaves, or until a further step uses it up, which is assumed to take a second. Only the time that a site spends unreacted is counted, so a rate can exceed that step's. A layer's group that leaves as a molecule counts as lost only once it's in the gas. An H atom that splits off an arriving molecule on a metal is assumed not to return. The rate includes the wait for a molecule, so it can't exceed the collisions, and methods that all reach that limit may still differ on the barrier. Tunnelling, other conformers and a weakly bound molecule's free gliding are left out, so the spread isn't the whole error. These are single steps on an ideal face, and not rates of growth.", "celsius": [150, 250, 350], "pressures_Pa": {"precursor": 10, "inhibitor": 100}}, "surfaces": {"Ru(0001)": {"is": "bare Ru(0001)", "work_function_eV": {"r²SCAN+rVV10": 5.15}}, "SiO₂": {"is": "amorphous SiO₂ with 4.1 OH per nm²", "note": "This is one patch of 1.5 nm² of one glass, whose sites differ from each other and from other patches'. It has strained small rings, and hollows about 5 Å deep.", "its_form_here": "These are the values of another form of the surface, 0.02 eV below the prepared one in r²SCAN+rVV10, to which it relaxed once a molecule was taken off.", "slab's_band_edges_from_the_vacuum_eV": {"r²SCAN+rVV10": {"highest_filled": -7.92, "lowest_empty": -1.73}, "HSE06-D3(BJ)": {"highest_filled": -8.86, "lowest_empty": -1.55}}}}, "precursor_on_the_clean_surfaces": {"Ru(0001)": {"cell": "1.01 nm², 64 atoms before the gas, 3×3 k-points and 540 eV", "doubts": ["Some of these results are doubtful; see the notes after them."], "whole_molecule": {"held_by": "10 bonds between its C and the face's Ru, 3 bonds between its Ru and the face's Ru and 1 bond between its O and the face's Ru", "shortest_distances_Å": {"its C to the face's Ru": 2.0, "its Ru to the face's Ru": 2.66, "its O to the face's Ru": 2.19}, "its_most_stretched_bond": "Ru–C, by 61%", "bader_charge_of_the_bound_molecule_e": -1.39, "binding_energy_eV": {"r²SCAN+rVV10": -4.17, "rev-vdW-DF2": -3.54, "optB88-vdW": -3.2, "spread": "0.97 eV (23%)"}, "vibrations": "calculated", "desorption": {"log10_prefactor_per_second_at_250_C": 18.9, "log10_rate_constant_per_second": {"r²SCAN+rVV10": [-32.3, -22.5, -15.8], "rev-vdW-DF2": [-24.7, -16.3, -10.7], "optB88-vdW": [-20.7, -13.1, -8.0], "spread": [11.6, 9.4, 7.8]}}}, "fastest_reaction_by_r²SCAN+rVV10_at_250_C": {"equation": "Ru(tmm)(CO)₃ → C₇H₅O₃Ru* + H*, by C–H scission", "doubts": ["Its top is the highest structure on the lowest way through all that DFT's search calculated, and may be no true saddle.", "Some of these results are doubtful; see the notes after them."], "sort": "scission of one of its C–H bonds", "lengths_at_its_top_Å": {"C–H, parting": 1.57}, "bader_charge_of_the_gas's_atoms_at_its_end_e": -1.74, "reaction_energy_eV": {"r²SCAN+rVV10": -4.55, "rev-vdW-DF2": -3.88, "optB88-vdW": -3.49, "spread": "1.06 eV (23%)"}, "vibrations": "calculated", "log10_prefactor_per_second_at_250_C": 13.1, "notes_on_the_results": {"doubts": ["An approximate top stands in for its transition state, so its rate is rough."]}}, "other_reactions": [{"equation": "Ru(tmm)(CO)₃ → Ru(tmm)(CO)₂* + CO*", "doubts": ["Some of these results are doubtful; see the notes after them."], "r²SCAN+rVV10": {"reaction_energy_eV": -4.26}, "notes_on_the_results": {"doubts": ["At 250 °C its product mostly falls back.", "Its top has no imaginary vibration among the atoms that were moved, so it's very flat, or needs more of the face to move.", "Its reaction energy is that of a lower form of the product, to which no way was calculated."]}}], "notes_on_the_results": {"doubts": ["The bound molecule has a bond far longer than in the gas (Ru–C, by 61%), so it's only loosely called whole. Its binding, and the barriers that count from it, are those of a molecule that has already opened or partly come apart."]}}, "SiO₂": {"cell": "1.45 nm², 101 atoms before the gas, 1×1 k-points and 540 eV", "whole_molecule": {"held_by": "1 hydrogen bond between its O and the face's H", "shortest_distances_Å": {"its O to the face's H": 2.04}, "bader_charge_of_the_bound_molecule_e": 0.04, "binding_energy_eV": {"r²SCAN+rVV10": -0.86, "rev-vdW-DF2": -0.73, "optB88-vdW": -1.06, "HSE06-D3(BJ)": -0.93, "ωB97M-V": -0.89, "spread": "0.33 eV (38%)"}, "vibrations": "calculated", "desorption": {"log10_prefactor_per_second_at_250_C": 17.6, "log10_rate_constant_per_second": {"r²SCAN+rVV10": [8.8, 10.5, 11.6], "rev-vdW-DF2": [10.3, 11.7, 12.7], "optB88-vdW": [6.3, 8.5, 9.9], "HSE06-D3(BJ)": [7.9, 9.8, 11.0], "ωB97M-V": [8.4, 10.2, 11.4], "spread": [4.0, 3.2, 2.8]}}}, "fastest_reaction_by_r²SCAN+rVV10_at_250_C": {"equation": "O–H* + Ru(tmm)(CO)₃ → O–Ru(CO)₃(tmm·H)*", "doubts": ["Some of these results are doubtful; see the notes after them."], "sort": "addition of the face's O–H to its tmm ligand and its Ru", "lengths_at_its_top_Å": {"O–H, parting": 1.51, "H–C, forming": 1.3, "Ru–O, forming": 3.41}, "bader_charge_of_the_gas's_atoms_at_its_end_e": 0.73, "reaction_energy_eV": {"r²SCAN+rVV10": -1.23, "rev-vdW-DF2": -1.05, "optB88-vdW": -1.39, "HSE06-D3(BJ)": -1.19, "ωB97M-V": -1.33, "spread": "0.34 eV (28%)"}, "vibrations": "calculated", "log10_prefactor_per_second_at_250_C": 12.0, "notes_on_the_results": {"doubts": ["By r²SCAN+rVV10 at 250 °C its product mostly falls back, so its rate rests on the assumed further step, and would be higher if that is quicker.", "Its reaction energy is that of a lower form of the product, to which no way was calculated."]}}, "other_reactions": [{"equation": "Ru(tmm)(CO)₃ → Ru(tmm)(CO)₂* + CO", "doubts": ["Some of these results are doubtful; see the notes after them."], "r²SCAN+rVV10": {"reaction_energy_with_the_by_product_in_the_gas_eV": 0.93}, "notes_on_the_results": {"doubts": ["Its saddle is very loose, or another motion's."]}}]}}, "inhibitor_on_the_clean_surfaces": {"Ru(0001)": {"cell": "1.01 nm², 64 atoms before the gas, 3×3 k-points and 540 eV", "whole_molecule": {"held_by": "4 bonds between its C and the face's Ru and 2 bonds between its O and the face's Ru", "shortest_distances_Å": {"its C to the face's Ru": 2.13, "its O to the face's Ru": 2.21}, "its_most_stretched_bond": "C–C, by 4%", "bader_charge_of_the_bound_molecule_e": -0.77, "binding_energy_eV": {"r²SCAN+rVV10": -3.45, "rev-vdW-DF2": -2.87, "optB88-vdW": -2.57, "spread": "0.88 eV (26%)"}, "vibrations": "calculated", "desorption": {"log10_prefactor_per_second_at_250_C": 19.4, "log10_rate_constant_per_second": {"r²SCAN+rVV10": [-22.2, -14.2, -8.8], "rev-vdW-DF2": [-15.2, -8.6, -4.1], "optB88-vdW": [-11.7, -5.7, -1.7], "spread": [10.5, 8.5, 7.1]}}}, "fastest_reaction_by_r²SCAN+rVV10_at_250_C": {"equation": "PhCOOH → C₇H₅O₂* + H*, by O–H scission", "sort": "scission of its O–H bond", "lengths_at_its_top_Å": {"O–H, parting": 1.31}, "bader_charge_of_the_gas's_atoms_at_its_end_e": -1.43, "vibrations": "calculated", "log10_prefactor_per_second_at_250_C": 12.9}, "other_reactions": [{"equation": "PhCOOH → C₇H₅O₂* + H*, by C–H scission"}]}, "SiO₂": {"cell": "1.45 nm², 101 atoms before the gas, 1×1 k-points and 540 eV", "whole_molecule": {"held_by": "2 hydrogen bonds between its O and the face's H and 1 hydrogen bond between its H and the face's O", "shortest_distances_Å": {"its O to the face's H": 1.66, "its H to the face's O": 1.86}, "bader_charge_of_the_bound_molecule_e": 0.05, "binding_energy_eV": {"r²SCAN+rVV10": -1.45, "rev-vdW-DF2": -1.35, "optB88-vdW": -1.63, "HSE06-D3(BJ)": -1.53, "ωB97M-V": -1.42, "spread": "0.28 eV (19%)"}, "vibrations": "calculated", "desorption": {"log10_prefactor_per_second_at_250_C": 19.2, "log10_rate_constant_per_second": {"r²SCAN+rVV10": [3.1, 6.2, 8.2], "rev-vdW-DF2": [4.2, 7.1, 9.0], "optB88-vdW": [1.0, 4.5, 6.8], "HSE06-D3(BJ)": [2.1, 5.4, 7.6], "ωB97M-V": [3.5, 6.5, 8.5], "spread": [3.2, 2.6, 2.2]}}}, "fastest_reaction_by_r²SCAN+rVV10_at_250_C": {"equation": "OH* + PhCOOH → C₇H₅O₂* + H₂O", "doubts": ["Some of these results are doubtful; see the notes after them."], "sort": "condensation of its O–H with the face's O–H group", "lengths_at_its_top_Å": {"O–H, parting": 1.06, "Si–O, parting": 1.74, "H–O, forming": 1.41, "Si–O, forming": 1.86}, "reaction_energy_with_the_by_product_in_the_gas_eV": {"r²SCAN+rVV10": -0.18, "rev-vdW-DF2": -0.12, "optB88-vdW": -0.35, "HSE06-D3(BJ)": -0.27, "ωB97M-V": -0.26, "spread": "0.23 eV (128%)"}, "the_same_with_the_product_settled_to_a_lower_form_which_the_rates_do_not_use_eV": {"r²SCAN+rVV10": -0.4, "rev-vdW-DF2": -0.37, "optB88-vdW": -0.54, "HSE06-D3(BJ)": -0.49, "ωB97M-V": -0.41, "spread": "0.17 eV (43%)"}, "desorption_barrier_of_the_by_product_eV": {"r²SCAN+rVV10": 0.69, "rev-vdW-DF2": 0.64, "optB88-vdW": 0.68, "HSE06-D3(BJ)": 0.66, "ωB97M-V": 0.63, "spread": "0.06 eV (9%)"}, "vibrations": "calculated and estimated", "log10_prefactor_per_second_at_250_C": 14.5, "notes_on_the_results": {"doubts": ["Its top has no imaginary vibration among the atoms that were moved, so it's very flat, or needs more of the face to move."]}}, "other_reactions": [{"equation": "PhCOOH → C₇H₅O₂* + H*, by O–H scission, opening one of the face's Si–O bonds", "notes_on_the_results": {"doubts": ["At 250 °C its product mostly falls back."]}}]}}, "inhibitor_layers": {"Ru(0001)": {"form": "a layer of C₇H₅O₂ from PhCOOH, held by C–Ru and O–Ru bonds (PhCOOH → C₇H₅O₂* + ½ H₂)", "molecules_in_the_cell": 3, "molecules_per_nm2": 1.9, "height_Å": 2.7, "bonds_to_the_face": {"O–Ru": {"for_each_molecule": 2.0, "mean_Å": 2.11}, "C–Ru": {"for_each_molecule": 6.0, "mean_Å": 2.33}}, "share_of_the_face_hidden_from_above": 0.85, "widest_opening_from_above_Å": 2.0, "widest_opening_with_one_missing_Å": 7.0, "energy_of_adding_the_first_eV": {"r²SCAN+rVV10": -3.62, "rev-vdW-DF2": -3.08, "optB88-vdW": -2.83, "spread": "0.79 eV (22%)"}}, "SiO₂": {"form": "a layer of C₇H₅O₂ from PhCOOH, held by O–Si bonds, in place of some of the face's OH (PhCOOH + OH* → C₇H₅O₂* + H₂O)", "molecules_in_the_cell": 5, "molecules_per_nm2": 3.4, "height_Å": 4.6, "bonds_to_the_face": {"O–Si": {"for_each_molecule": 1.0, "mean_Å": 1.65}}, "hydrogen_bonds": {"the face's O–H to its O": {"for_each_molecule": 0.2, "mean_Å": 1.76}}, "share_of_the_face_hidden_from_above": 0.89, "widest_opening_from_above_Å": 1.7, "widest_opening_with_one_missing_Å": 3.8, "face's_protons_left_in_the_cell": {"O–H": 1}, "energy_of_adding_the_first_eV": {"r²SCAN+rVV10": -0.4, "rev-vdW-DF2": -0.36, "optB88-vdW": -0.54, "HSE06-D3(BJ)": -0.49, "ωB97M-V": -0.41, "spread": "0.18 eV (45%)"}, "loss_by_heat": {"equation": "C₇H₅O₂* + H* → PhCOOH", "doubts": ["Some of these results are doubtful; see the notes after them."], "note": "In r²SCAN+rVV10 its top is crossed far faster than this, and the rate is set by the escape of what leaves.", "reaction_energy_with_the_by_product_in_the_gas_eV": {"r²SCAN+rVV10": 1.82, "rev-vdW-DF2": 1.52, "optB88-vdW": 1.83, "HSE06-D3(BJ)": 1.83, "ωB97M-V": 1.82, "spread": "0.31 eV (17%)"}, "vibrations": "calculated and estimated", "notes_on_the_results": {"doubts": ["Its top has no imaginary vibration among the atoms that were moved, so it's very flat, or needs more of the face to move.", "The step C₇H₅O₂* + H* → PhCOOH uses up a cell's 1 remaining acidic H, so by itself it can take at most 1 of its 5 molecules, and only thins the layer.", "The layer is crowded, in that its weakest molecule gains up to 0.5 eV less than a lone one in r²SCAN+rVV10. Any one molecule's loss can relieve that, so a fast loss may only thin the layer."]}}}}, "precursor_on_a_full_layer": {"Ru(0001)": {"cell": "1.57 nm², with 142 atoms in the slab and its layer, 2×2 k-points and a cutoff of 540 eV", "whole_molecule": {"held_by": "no bond or hydrogen bond, going by distances", "shortest_distances_Å": {"its C to an inhibitor's H": 2.48}, "height_of_its_Ru_above_the_undisturbed_layer's_highest_heavy_atom_Å": 3.7, "bader_charge_of_the_bound_molecule_e": -0.01, "binding_energy_eV": {"r²SCAN+rVV10": -0.66, "rev-vdW-DF2": -0.53, "optB88-vdW": -0.73, "spread": "0.20 eV (30%)"}, "vibrations": "estimated", "desorption": {"log10_prefactor_per_second_at_250_C": 17.6, "log10_rate_constant_per_second": {"r²SCAN+rVV10": [11.0, 12.3, "at once"], "rev-vdW-DF2": [12.5, "at once", "at once"], "optB88-vdW": [10.2, 11.6, 12.6], "spread": [2.3, null, null]}}}, "fastest_reaction_by_r²SCAN+rVV10_at_250_C": {"equation": "[C₇H₅O₂]* + Ru(tmm)(CO)₃ → [C₇H₅O₂]Ru(tmm)(CO)₂* + CO, where the inhibitor's group is in square brackets", "doubts": ["Some of these results are doubtful; see the notes after them."], "sort": "an attack at a lone pair of the inhibitor's O", "lengths_at_its_top_Å": {"Ru–C, parting": 2.94, "Ru–O, forming": 3.04}, "reaction_energy_with_the_by_product_in_the_gas_eV": {"r²SCAN+rVV10": 0.87, "rev-vdW-DF2": 1.0, "optB88-vdW": 0.74, "spread": "0.26 eV (30%)"}, "desorption_barrier_of_the_by_product_eV": {"r²SCAN+rVV10": 0.18, "rev-vdW-DF2": 0.16, "optB88-vdW": 0.22, "spread": "0.06 eV (33%)"}, "vibrations": "estimated", "log10_prefactor_per_second_at_250_C": 13.0, "notes_on_the_results": {"doubts": ["Its saddle wasn't followed down to the reactants and the products."]}}, "other_reactions": [{"equation": "Ru(tmm)(CO)₃ → C₇H₅O₃Ru* + H*, by C–H scission", "doubts": ["Some of these results are doubtful; see the notes after them."], "r²SCAN+rVV10": {"reaction_energy_eV": 0.88}, "notes_on_the_results": {"doubts": ["The search moved inhibitors by up to 2.2 Å across the face, and the energies include that. No barrier to those moves was calculated, so the layer may block more than this shows."]}}]}, "SiO₂": {"note": "These take the layer as given, though r²SCAN+rVV10 doesn't show it to stay at 250 or 350 °C.", "cell": "1.45 nm², with 161 atoms in the slab and its layer, 1×1 k-points and a cutoff of 540 eV", "doubts": ["Some of these results are doubtful; see the notes after them."], "not_searched": ["The products of loss of its CO to the gas didn't keep their bonds as DFT relaxed them."], "whole_molecule": {"held_by": "no bond or hydrogen bond, going by distances", "shortest_distances_Å": {"its C to an inhibitor's H": 2.68}, "height_of_its_Ru_above_the_undisturbed_layer's_highest_heavy_atom_Å": 1.7, "bader_charge_of_the_bound_molecule_e": -0.01, "binding_energy_eV": {"r²SCAN+rVV10": -0.6, "rev-vdW-DF2": -0.5, "optB88-vdW": -0.79, "HSE06-D3(BJ)": -0.56, "ωB97M-V": -0.7, "spread": "0.29 eV (48%)"}, "vibrations": "estimated", "desorption": {"log10_prefactor_per_second_at_250_C": 17.6, "log10_rate_constant_per_second": {"r²SCAN+rVV10": [11.7, 12.8, "at once"], "rev-vdW-DF2": ["at once", "at once", "at once"], "optB88-vdW": [9.5, 11.0, 12.1], "HSE06-D3(BJ)": [12.2, "at once", "at once"], "ωB97M-V": [10.5, 11.9, 12.8]}}}, "fastest_reaction_by_r²SCAN+rVV10_at_250_C": {"equation": "[C₇H₅O₂]* + Ru(tmm)(CO)₃ → [C₇H₅O₂]Ru(tmm)(CO)₂* + CO, where the inhibitor's group is in square brackets", "sort": "an attack at a lone pair of the inhibitor's O", "lengths_at_its_top_Å": {"Ru–C, parting": 2.9, "Ru–O, forming": 2.69}, "reaction_energy_with_the_by_product_in_the_gas_eV": {"r²SCAN+rVV10": 1.15, "rev-vdW-DF2": 1.22, "optB88-vdW": 0.9, "HSE06-D3(BJ)": 1.09, "ωB97M-V": 0.85, "spread": "0.37 eV (32%)"}, "desorption_barrier_of_the_by_product_eV": {"r²SCAN+rVV10": 0.15, "rev-vdW-DF2": 0.13, "optB88-vdW": 0.22, "HSE06-D3(BJ)": 0.15, "ωB97M-V": 0.19, "spread": "0.09 eV (60%)"}, "vibrations": "estimated", "log10_prefactor_per_second_at_250_C": 13.3}, "notes_on_the_results": {"doubts": ["D3's coefficients for Ru switch near these structures, by a step of about 0.11 eV for each such atom, so HSE06-D3(BJ)'s values are less sure."]}}}, "precursor_on_a_layer_with_one_molecule_missing": {"Ru(0001)": {"cell": "1.57 nm², with 128 atoms in the slab and its layer, 2×2 k-points and a cutoff of 540 eV", "not_searched": ["No further reaction was searched, since in the learned potential the precursor reacts freely with the face itself."], "whole_molecule": {"held_by": "bonding of its C to the face's Ru, bonding of its Ru to the face's Ru and bonding of its O to the face's Ru", "shortest_distances_Å": {"its Ru to the face's Ru": 2.69, "its C to the face's Ru": 1.92}, "height_of_its_Ru_above_the_undisturbed_layer's_highest_heavy_atom_Å": 0.1, "bader_charge_of_the_bound_molecule_e": -1.19, "binding_energy_eV": {"r²SCAN+rVV10": -4.01, "rev-vdW-DF2": -3.36, "optB88-vdW": -3.2, "spread": "0.81 eV (20%)"}, "vibrations": "estimated", "desorption": {"log10_prefactor_per_second_at_250_C": 19.1, "log10_rate_constant_per_second": {"r²SCAN+rVV10": [-28.4, -19.3, -13.1], "rev-vdW-DF2": [-20.7, -13.1, -7.9], "optB88-vdW": [-18.8, -11.6, -6.7], "spread": [9.6, 7.7, 6.4]}}}, "other_reactions": [{"equation": "Ru(tmm)(CO)₃ → its products* (Ru–C parted)", "doubts": ["Some of these results are doubtful; see the notes after them."], "r²SCAN+rVV10": {"reaction_energy_eV": -3.74}, "notes_on_the_results": {"doubts": ["No barrier was found.", "At 250 °C its product mostly falls back.", "That nothing hinders its way from the gas is the learned potential's finding alone."]}}]}, "SiO₂": {"note": "These take the layer as given, though r²SCAN+rVV10 doesn't show it to stay at 250 or 350 °C.", "cell": "1.45 nm², with 149 atoms in the slab and its layer, 1×1 k-points and a cutoff of 540 eV", "not_searched": ["The products of loss of its CO to the gas didn't keep their bonds as DFT relaxed them."], "whole_molecule": {"held_by": "no bond or hydrogen bond, going by distances", "shortest_distances_Å": {"its H to an inhibitor's O": 2.39}, "height_of_its_Ru_above_the_undisturbed_layer's_highest_heavy_atom_Å": -0.8, "bader_charge_of_the_bound_molecule_e": -0.01, "binding_energy_eV": {"r²SCAN+rVV10": -0.82, "rev-vdW-DF2": -0.76, "optB88-vdW": -1.08, "HSE06-D3(BJ)": -0.87, "ωB97M-V": -0.89, "spread": "0.32 eV (39%)"}, "vibrations": "estimated", "desorption": {"log10_prefactor_per_second_at_250_C": 17.6, "log10_rate_constant_per_second": {"r²SCAN+rVV10": [9.1, 10.8, 11.8], "rev-vdW-DF2": [9.9, 11.3, 12.3], "optB88-vdW": [6.0, 8.2, 9.7], "HSE06-D3(BJ)": [8.5, 10.2, 11.4], "ωB97M-V": [8.3, 10.1, 11.2], "spread": [3.9, 3.1, 2.6]}}}, "fastest_reaction_by_r²SCAN+rVV10_at_250_C": {"equation": "[C₇H₅O₂]* + Ru(tmm)(CO)₃ → [C₇H₅O₂]Ru(tmm)(CO)₂* + CO, where the inhibitor's group is in square brackets", "doubts": ["Some of these results are doubtful; see the notes after them."], "sort": "an attack at a lone pair of the inhibitor's O", "lengths_at_its_top_Å": {"Ru–C, parting": 2.78, "Ru–O, forming": 2.62}, "reaction_energy_with_the_by_product_in_the_gas_eV": {"r²SCAN+rVV10": 0.7, "rev-vdW-DF2": 0.72, "optB88-vdW": 0.4, "HSE06-D3(BJ)": 0.63, "ωB97M-V": 0.46, "spread": "0.32 eV (46%)"}, "desorption_barrier_of_the_by_product_eV": {"r²SCAN+rVV10": 0.13, "rev-vdW-DF2": 0.12, "optB88-vdW": 0.17, "HSE06-D3(BJ)": 0.15, "ωB97M-V": 0.13, "spread": "0.05 eV (38%)"}, "vibrations": "calculated and estimated", "log10_prefactor_per_second_at_250_C": 14.1, "notes_on_the_results": {"doubts": ["Its saddle wasn't followed down to the reactants and the products."]}}, "other_reactions": [{"equation": "O–H* + Ru(tmm)(CO)₃ → O–Ru(CO)₃(tmm·H)*", "notes_on_the_results": {"doubts": ["At 250 °C its product mostly falls back."]}}]}}, "comparison": {"about": "These are calculated steps on ideal slabs, and no forecast of whether or where a film grows, even where the methods agree. A rule that we built on such steps called 22 of 50 published cases of selective deposition rightly (44%), where always saying “no selectivity” gets 25. What follows comes from the same states as the rates above. The precursor's uptake is how often an empty site gains it for at least a second. Where the bound molecule stays that long, every collision is assumed to count, less any that a calculated saddle before that state turns back. Otherwise it's the collisions times the chance of its likeliest reaction that leaves its central atom there. It has a range where a product can fall back or carry that atom off, or where the whole molecule, if it ignored its neighbours, would fill most sites but leaves within a second, as the further step that uses that state up takes a second or no time. Where r²SCAN+rVV10 has a by-product leave within that second, its calculated exit is the further step, and gives no range. By our own criterion the inhibitor stays where a lone molecule takes the layer's form within 100 s at 100 Pa, and then can't return to the gas within a second. A form that loses an H to a metal, or an acidic one to a bare metallic nitride's N or a metal's adsorbed O (whose hop to the metal is assumed), stays instead unless it's over 0.2 eV uphill in free energy, with that H adsorbed or gone as H₂ at 0.1 Pa, and always where we lack the H's energy. The layer is then taken to be complete, unless heat removes one of its molecules, or takes one over the top of a scission on a metal (other than a β hydrogen's), within a second, which may only thin it, and the precursor then has no rate. Nor has it where a form that wouldn't last crosses such a top, or loses one of two fragments other than H, sooner than it returns to the gas. Otherwise, where no form stays the surface is taken to be clean, though a few molecules may still break there, and where only another form does, whose layer wasn't calculated, the precursor has no rate. A layer is full by our own cut-off on what a further molecule gains, and a missing molecule's site is as it was before the inhibitor came. Further bonds, cross-links and reactions of a molecule's leftover ligands are left out, and only a few sorts of loss were searched. A form that has given off a by-product is assumed not to return, though on a hydroxylated oxide it might, by taking a neighbouring OH's proton.", "the_inhibitor's_fate": {"Ru(0001)": {"note": "These leave out its decomposition, which has no calculated rate.", "r²SCAN+rVV10": ["stays unless it decomposes", "stays unless it decomposes", "stays unless it decomposes"], "rev-vdW-DF2": ["stays unless it decomposes", "stays unless it decomposes", "stays unless it decomposes"], "optB88-vdW": ["stays unless it decomposes", "stays unless it decomposes", "stays unless it decomposes"]}, "SiO₂": {"r²SCAN+rVV10": ["stays", "is thinned by heat", "is thinned by heat"], "optB88-vdW": ["stays", "is thinned by heat", "is thinned by heat"], "HSE06-D3(BJ)": ["stays", "is thinned by heat", "is thinned by heat"], "ωB97M-V": ["stays", "is thinned by heat", "is thinned by heat"]}}, "log10_of_the_precursor's_uptake_on_Ru(0001)_over_that_on_SiO₂": {"without the inhibitor": {"r²SCAN+rVV10": [7.6, 8.0, "7.0 to 9.6"], "rev-vdW-DF2": [8.5, "7.9 to 9.6", "7.5 to 11.0"], "optB88-vdW": [4.5, "4.7 to 6.4", "4.8 to 8.3"], "spread": [4.0, 3.3, 2.7]}}, "at_250_C": {"without the inhibitor": "By r²SCAN+rVV10, on Ru(0001) the precursor binds by 4.2 eV and stays, and is assumed to be taken up at every collision, which is an upper limit, as any barrier on its way in is left out. On Ru(0001) its bound state already has a bond far longer than in the gas, and so is partly reacted. On SiO₂ the precursor is taken up by reacting (O–H* + Ru(tmm)(CO)₃ → O–Ru(CO)₃(tmm·H)*), at about 10^-4 s⁻¹. Its calculated uptake is at least tenfold faster on Ru(0001) by all 3 methods."}}}